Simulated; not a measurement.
{"formula": "RuPS", "space_group": "P2_1/c", "property": "Mössbauer parameters", "of": {"nucleus": "99Ru"}, "method": {"name": "r²SCAN", "program": "dft", "known_error": "In our tests its isomer shifts missed 11 measured ones by 0.06 mm/s on average, of a range of 1.9."}, "notes": ["The parameters are for atoms at rest. Velocities are for the γ ray of 89.4 keV. The coupling is eQVzz, for the excited level's tabulated quadrupole moment Q of +231 mb (Stone, IAEA, INDC(NDS)-0833, 2021).", "The isomer shift is against Ru metal, from the density at the nucleus by a straight line that is fitted to the measured shifts of 11 sites. Four of those are complex ions, which we calculated in salts of our own choice. We haven't compared this nucleus's calculated couplings with measured ones."], "caution": "The crystal's structure or ground state is in some doubt; see the notes after the results.", "values": {"sites": {"Ru": {"isomer_shift_mm_per_s": -0.29, "quadrupole_coupling_mm_per_s": -0.75, "Vzz_1e21_V_per_m2": -9.68, "asymmetry": 0.11, "Vzz_axis": "along its bonds to P and S"}}}, "structure": {"cell": {"a": 5.747, "b": 5.772, "c": 5.812, "beta": 110.7}, "sites": [["Ru", "4e", 0.226, 0.0023, 0.2073], ["P", "4e", 0.3489, 0.1216, 0.6278], ["S", "4e", 0.1646, 0.6211, 0.309]], "relaxed_in": "r²SCAN", "starting_structure": "a calculated one from the Materials Project"}, "ground_state": {"method": "r²SCAN", "program": "dft", "energy_above_hull_meV_per_atom": 92, "magnetic_order": "none"}, "notes_on_the_results": {"notes": ["By Löwdin's projections, Ru's d orbitals hold 7.33 electrons, and dxy + dx²−y² − (dxz + dyz)/2 − dz² is −0.27, with z along the axis of Vzz. These counts move charge from anions to cations, so they compare only between sites with like neighbours, and to about 0.03 electron. A positive imbalance makes Vzz more positive, but uneven p orbitals, which aren't counted, often outweigh it.", "The remaining notes are on the crystal's structure and ground state.", "The crystal lies 92 meV per atom above another structure of this formula, one from our own calculations in space group P2_1/c too but with its atoms arranged differently.", "At its size, the gap in r²SCAN is typically 20 to 40% too narrow, by our tests, and can be under half the real one."]}, "run_times": {"this_property": ["r²SCAN single point with electric field gradients (12 atoms, 240 k-points): 12 s on 4 vCPUs (AMD EPYC).", "r²SCAN single point (12 atoms, 240 k-points): 21 s on 4 vCPUs (AMD EPYC).", "Together these used 2.2 vCPU-minutes."]}}